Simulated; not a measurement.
{"formula": "SrMgAmRuO6", "space_group": "Pc", "property": "band gap", "method": {"name": "HSE06, without phonons or spin–orbit coupling", "program": "our DFT code", "known_error": "We have no test on such magnets, and in our tests on four magnetic dioxides of actinides HSE06 missed the measured gap by 0.3 eV on average."}, "notes": ["With americium this gap may depend on the code: in our one test, of its diiodide, VASP's was 0.4 eV narrower than our DFT code's.", "HSE06 with spin–orbit coupling isn't set up here for magnets.", "Spin–orbit coupling, which is left out, splits a partly filled f shell, and may change this gap markedly.", "The remaining notes are on the crystal's structure and ground state.", "Nearly all the compounds of Am from which the hull is built are copies of like elements' compounds, so a missing competing phase is likelier than usual.", "A partly filled 5f shell has several states in r²SCAN, and a calculation can end in one that is up to 0.1 eV per atom above the lowest, with another gap and another ranking of the magnetic orders. In our tests against measurement, r²SCAN bound trivalent americium too weakly, by about 0.8 eV for each Am atom, and tetravalent by 0.4. So it can make americium divalent where it really isn't.", "The ground state's moments on americium are the spins alone, without the orbital moments that spin–orbit coupling brings. In trivalent americium, the usual kind, the orbital moment cancels the spin, so americium may really have no moment.", "r²SCAN puts the filled 5f levels of americium too high and the empty ones too low, so the real gap may be much wider than r²SCAN's, as it was by 1.5 to 2 eV in our tests of three dioxides.", "The ground state's two gaps alone don't show whether spin–orbit coupling has inverted the bands.", "The magnetic orders were compared without spin–orbit coupling, which is strong on Ru, and can change which is lowest.", "r²SCAN can choose the wrong magnetic order, or give one to a crystal that really has none."], "caution": "Some of these results are doubtful; see the notes after them.", "structure": {"cell": {"a": 5.487, "b": 5.578, "c": 9.589, "beta": 125.08}, "sites": [["Sr", "2a", 0, 0.2168, 0], ["Mg", "2a", 0.2552, 0.2442, 0.7495], ["Am", "2a", 0.503, 0.2974, 0.4972], ["Ru", "2a", 0.757, 0.248, 0.2505], ["O", "2a", 0.0844, 0.2333, 0.4956], ["O", "2a", 0.4594, 0.2733, 0.0061], ["O", "2a", 0.4999, 0.0616, 0.2918], ["O", "2a", 0.5833, 0.4669, 0.7785], ["O", "2a", 0.8976, 0.0508, 0.7082], ["O", "2a", 1.0235, 0.449, 0.2279]], "relaxed_in": "r²SCAN", "starting_structure": "a guess, made by putting other elements into another crystal's structure, with its cell estimated from like compounds, by learned potentials and a fit to DFT's volumes"}, "values": {"band_gap_eV": 1.58, "gap_type": "direct", "valence_top_at": "Γ", "conduction_bottom_at": "Γ", "least_direct_gap_eV": 1.58, "band_gap_with_spin_orbit_eV": null}, "ground_state": {"method": "r²SCAN", "program": "our DFT code", "energy_above_hull_meV_per_atom": 20, "band_gap_eV": 0.26, "band_gap_with_spin_orbit_eV": 0.15, "magnetic_order": "ferrimagnetic", "kind_of_order_is_decided_in_this_method": false}, "notes_on_the_results": {"notes": ["Both edges belong to the majority spin.", "HSE06 can hold up moments and open a false gap in a compound of a 4d or 5d metal that is really a metal, as many ruthenates and molybdates are.", "The remaining notes are on the crystal's structure and ground state.", "The magnetic order is undecided, since the lowest states are too close to rank with confidence.", "The gap depends on the order: in r²SCAN and on the same k-points, another state, with opposed spins and no net moment, has a gap that is 0.25 eV wider."]}, "run_times": {"this_property": ["Our DFT code, HSE06 single point with band energies, 2 runs (20 atoms, 36 k-points, bands at 6 k-points, spin-polarised): 6.8 to 9.1 min each on 16 vCPUs (Intel Xeon).", "Our DFT code, PBEsol+U single point, 2 runs (20 atoms, 12 k-points, spin-polarised): 24 to 27 s each on 4 vCPUs (Intel Xeon).", "Our DFT code, PBEsol+U search for the lowest filling of the orbitals (20 atoms, 12 k-points, spin-polarised, light settings): 2.9 min on 4 vCPUs (Intel Xeon).", "Together these used 4.5 vCPU-hours."]}}